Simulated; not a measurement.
{"material": "amorphous Zn₅₃Si₂₀Sn₁₉Ga₈ oxide", "family": "amorphous oxide semiconductors", "design": {"base": "Zn", "second": "Sn", "second_percent": 19, "third": "Si", "third_percent": 20, "fourth": "Ga", "fourth_percent": 8}, "nominal_atomic_percent": {"Ga": 3.29, "O": 58.85, "Si": 8.23, "Sn": 7.82, "Zn": 21.81}, "method": "One cell of this glass, which learned potentials quenched from the melt and DFT then relaxed. One cell's values scatter about the glass's. Springs kept the hot anions from pairing. So fast a quench leaves more disorder than a real glass has, and the composition may really crystallise or unmix. VASP then calculated the cells in r²SCAN+rVV10 at one k-point, without spin. A cell counts as relaxed if no force is over 0.15 eV/Å. A learned potential proposes how the ions follow a strain or a field, and directions in which it slides are pinned. That can leave one cell's modulus a fifth too high. The moduli are Voigt's averages, an upper bound. Neighbours are counted within 1.32 times the cation's usual distance to its three nearest anions, and their means are over the cations. The mean bond length averages each kind of bond's median. The formation energy is from the elements' crystals and molecules, whose runs had their own cutoff and k-meshes, with no correction. The electrons' responses are plain r²SCAN's. ε∞ is from our DFT code, by perturbation theory on a 3×3×3 mesh, with the cells as VASP had relaxed them. The ions' part of κ is VASP's, with Born charges from a finite field at one k-point. The spectrum is VASP's, of independent electrons on a 3×3×3 mesh, with the empty bands raised by HSE06's shift. Tauc's line is fitted where α is 30,000 to 200,000 per cm, and no gap is given where it ends well below the cells' lowest transitions. The index is at 633 nm, from our DFT code's ε∞, with that spectrum's dispersion.", "check_against_measurements": {"summary": "Against measurements on dense films and bulk glasses of oxides and oxynitrides, this method's mean error, and its root-mean-square error in a change, were: density 1% low and 5% (45 cases); Young's modulus 18% low and 21% (29 cases); index 1% high and 3% (34 cases); dielectric constant κ 3% low and 37% (76 cases); Tauc gap 13% low and 23% (31 cases, and 1 with no value). Over amorphous materials of all sorts, they were 1% high and 2% for 50 bond lengths, and 1% high and 13% for 53 coordination numbers. No formation energy or thermal conductivity was compared. Those cases had ε∞ from VASP's finite field at one k-point, so the index and κ with our DFT code's ε∞ haven't been compared with measurements.", "properties": {"density": {"bar": "met", "least_change_taken_as_resolved": "12%"}, "Young's modulus": {"bar": "missed, with an error in a change of 21% (23% among films), against a bar of 11% and 64% for predicting no change", "least_change_taken_as_resolved": "26%"}, "refractive index": {"bar": "missed, with an error in a change of 4.1% among films, against a bar of 3.5% and 19% for predicting no change", "least_change_taken_as_resolved": "7%"}, "dielectric constant κ": {"bar": "missed, with an error in a change of 37% (45% among films), against a bar of 15% and 90% for predicting no change", "least_change_taken_as_resolved": "57%"}, "mean bond length": {"bar": "missed, with an error in a change of 2.7% among films, against a bar of 2% and 22% for predicting no change", "least_change_taken_as_resolved": "4%"}, "mean coordination number": {"bar": "missed, with an error in a change of 13% (15% among films), against a bar of 10% and 69% for predicting no change", "least_change_taken_as_resolved": "17%"}}}, "atoms_in_the_cell": {"Ga": 4, "O": 60, "Si": 8, "Sn": 8, "Zn": 22}, "density_g_per_cm3": 5.113, "youngs_modulus_gpa": 99.592, "mean_coordination": 4.643, "mean_bond_length_angstrom": 1.948, "formation_energy_ev_per_atom": -1.984, "static_dielectric_constant": 10.935, "refractive_index": 1.921, "bulk_modulus_gpa": 77.779, "shear_modulus_gpa": 38.704, "electronic_dielectric_constant": 3.57, "hse06_gap_between_levels_at_gamma_ev": 3.164, "failures": [], "structure_from_the_learned_potential": {"cubic_cell_side_angstrom": 10.823, "positions_angstrom": {"Ga": [[0.898, 0.291, 8.461], [0.51, 8.858, 3.398], [3.273, 4.644, 5.981], [1.801, 0.772, 2.675]], "O": [[2.443, 8.306, 7.092], [10.136, 7.321, 2.948], [6.173, 5.812, 3.524], [5.36, 1.294, 0.146], [10.792, 1.099, 6.124], [4.433, 9.592, 5.701], [1.324, 7.591, 4.604], [7.667, 0.302, 1.755], [4.075, 6.336, 6.041], [9.034, 2.97, 1.594], [7.643, 5.648, 9.732], [2.299, 0.486, 7.295], [1.661, 10.31, 4.01], [0.791, 5.619, 8.57], [9.956, 9.52, 0.496], [2.506, 2.625, 10.251], [3.516, 4.476, 4.134], [6.177, 2.1, 7.896], [0.396, 1.49, 1.732], [6.71, 3.114, 5.412], [6.171, 4.779, 7.251], [0.02, 9.466, 8.56], [3.344, 3.427, 1.841], [1.595, 8.626, 1.822], [7.674, 8.23, 10.752], [3.503, 5.325, 8.998], [7.538, 0.06, 9.392], [10.343, 4.18, 10.283], [1.627, 0.084, 10.198], [3.248, 0.361, 1.658], [7.958, 6.036, 5.481], [2.597, 7.946, 10.168], [4.173, 5.97, 1.264], [7.073, 10.418, 4.785], [9.605, 9.189, 5.967], [9.847, 4.119, 6.98], [2.253, 2.105, 3.922], [9.768, 10.102, 3.43], [6.195, 10.401, 7.25], [5.165, 3.888, 10.369], [9.565, 4.743, 4.034], [10.377, 6.929, 10.52], [10.564, 1.567, 9.091], [1.583, 5.446, 0.35], [8.267, 7.922, 8.387], [8.474, 5.797, 1.467], [6.591, 8.113, 5.943], [4.191, 3.209, 6.567], [1.095, 4.309, 3.052], [5.228, 9.02, 1.062], [10.371, 6.723, 6.644], [1.438, 4.944, 6.107], [5.73, 7.301, 9.182], [7.449, 2.783, 10.274], [6.248, 3.2, 1.828], [8.391, 1.004, 7.036], [4.093, 8.045, 3.427], [4.314, 10.278, 9.354], [8.944, 1.993, 4.166], [7.579, 7.912, 2.633]], "Si": [[0.334, 5.579, 10.151], [7.079, 0.743, 7.975], [5.819, 3.253, 6.753], [6.076, 9.646, 5.836], [0.166, 5.264, 7.074], [6.054, 2.745, 0.258], [2.52, 3.576, 3.233], [7.309, 7.224, 9.529]], "Sn": [[9.204, 7.734, 1.151], [3.299, 4.433, 10.819], [3.228, 7.953, 5.196], [8.497, 4.261, 0.188], [9.216, 0.275, 5.225], [8.513, 7.625, 6.478], [3.439, 0.836, 10.52], [8.19, 6.089, 3.448]], "Zn": [[5.448, 5.3, 8.914], [3.579, 9.389, 2.174], [5.957, 6.012, 5.616], [3.695, 10.055, 7.569], [5.547, 7.362, 2.213], [8.522, 3.717, 5.406], [2.685, 6.939, 8.499], [4.999, 4.556, 2.614], [7.616, 2.098, 2.698], [9.102, 9.702, 9.405], [10.316, 3.154, 2.969], [1.044, 9.092, 10.66], [1.778, 0.892, 5.508], [6.507, 10.411, 0.281], [7.656, 9.739, 3.069], [2.547, 7.053, 1.183], [4.493, 8.477, 10.151], [9.647, 0.329, 1.617], [0.572, 2.219, 10.688], [0.491, 8.518, 6.923], [0.478, 5.86, 4.067], [9.91, 2.275, 7.496]]}}, "structure_relaxed_by_dft": {"cubic_cell_side_angstrom": 10.775, "positions_angstrom": {"Ga": [[0.906, 0.291, 8.43], [0.506, 8.825, 3.4], [3.243, 4.627, 5.976], [1.818, 0.768, 2.693]], "O": [[2.45, 8.327, 7.067], [10.082, 7.273, 2.944], [6.157, 5.764, 3.508], [5.346, 1.283, 0.143], [10.768, 1.078, 6.15], [4.406, 9.609, 5.632], [1.304, 7.562, 4.62], [7.627, 0.308, 1.755], [4.038, 6.326, 6.048], [9.009, 2.933, 1.566], [7.612, 5.619, 9.658], [2.338, 0.565, 7.313], [1.693, 10.255, 4.038], [0.79, 5.608, 8.517], [9.9, 9.488, 0.497], [2.484, 2.618, 10.171], [3.509, 4.496, 4.111], [6.098, 2.063, 7.86], [0.412, 1.5, 1.759], [6.656, 3.027, 5.35], [6.124, 4.72, 7.168], [0.046, 9.402, 8.528], [3.336, 3.389, 1.822], [1.589, 8.585, 1.825], [7.597, 8.183, 10.725], [3.47, 5.271, 8.901], [7.503, 0.059, 9.371], [10.301, 4.153, 10.207], [1.619, 0.081, 10.183], [3.267, 0.374, 1.668], [7.915, 5.989, 5.47], [2.575, 7.882, 10.118], [4.166, 5.931, 1.228], [7.056, 10.415, 4.771], [9.552, 9.158, 5.945], [9.769, 4.097, 6.974], [2.263, 2.116, 3.941], [9.742, 10.072, 3.428], [6.178, 10.315, 7.239], [5.158, 3.867, 10.284], [9.523, 4.701, 4.023], [10.328, 6.907, 10.475], [10.456, 1.504, 9.104], [1.58, 5.413, 0.348], [8.217, 7.917, 8.345], [8.413, 5.768, 1.451], [6.543, 8.081, 5.864], [4.129, 3.144, 6.509], [1.098, 4.303, 3.019], [5.194, 8.964, 1.068], [10.305, 6.699, 6.605], [1.396, 4.906, 6.052], [5.683, 7.264, 9.104], [7.441, 2.757, 10.176], [6.254, 3.208, 1.789], [8.34, 1.019, 7.016], [4.062, 7.967, 3.407], [4.309, 10.229, 9.322], [8.93, 1.99, 4.156], [7.545, 7.879, 2.646]], "Si": [[0.337, 5.56, 10.096], [7.033, 0.733, 7.959], [5.757, 3.19, 6.688], [6.043, 9.625, 5.793], [0.142, 5.242, 7.038], [6.051, 2.726, 0.222], [2.523, 3.574, 3.218], [7.261, 7.199, 9.476]], "Sn": [[9.152, 7.706, 1.147], [3.293, 4.407, 10.744], [3.213, 7.946, 5.179], [8.461, 4.236, 0.177], [9.183, 0.29, 5.226], [8.455, 7.599, 6.441], [3.427, 0.84, 10.476], [8.169, 6.057, 3.437]], "Zn": [[5.427, 5.261, 8.834], [3.571, 9.349, 2.183], [5.906, 5.977, 5.56], [3.702, 10.034, 7.532], [5.537, 7.316, 2.201], [8.462, 3.69, 5.399], [2.686, 6.917, 8.43], [4.985, 4.53, 2.586], [7.579, 2.091, 2.704], [9.09, 9.714, 9.356], [10.287, 3.123, 2.958], [1.03, 9.029, 10.595], [1.817, 0.944, 5.521], [6.478, 10.334, 0.29], [7.636, 9.704, 3.07], [2.533, 7.011, 1.194], [4.458, 8.423, 10.106], [9.606, 0.355, 1.605], [0.555, 2.22, 10.658], [0.492, 8.482, 6.864], [0.482, 5.829, 4.064], [9.858, 2.272, 7.515]]}}, "run_times": ["r²SCAN response to a field in our DFT code, 4 runs (100 to 102 atoms): 27 to 32 s each on one H100."]}